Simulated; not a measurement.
{"formula": "BaPt2S3", "space_group": "P4_12_12", "property": "point defect", "of": {"defect": "interstitial Ba"}, "method": {"name": "r²SCAN supercell at one k-point, searched from several starting structures in PBEsol, corrected for its size, and set against HSE06's band edges", "program": "VASP 6.6.1, with our DFT code for the band edges and the permittivity, and pydefect 0.10.1 for the correction"}, "notes": ["Charges from +2 to 0 were calculated, in a supercell of 48 atoms whose images lie 9.6 Å apart. There, at one mean-value k-point, away from Γ, VASP relaxed four defect structures with PBEsol, and then, with r²SCAN, the best at each charge that the defect held. A relaxation stops, often at its first step in the second functional, once it is predicted to gain under 4 meV more in the first or 8 meV in the second, and that gain is counted. One that runs out of steps may have up to 50 meV left. The size correction (after Kumagai and Oba) uses a static permittivity of 13.5 to 17.0 by axis.", "The band edges are HSE06's, by our DFT code, 2.1 eV apart. Aligned by the mean electrostatic potential, HSE06's valence-band top lies 0.52 eV below r²SCAN's, and its conduction-band bottom 0.34 eV above r²SCAN's, whose gap is 1.21 eV with the supercell's settings. These values leave out spin–orbit coupling, which narrows the ground state's gap by 0.02 eV. Unless it is said below, a deep level stays put while those edges move, so its depth changes by that edge's shift.", "Only its likeliest places were calculated, so a lower one may have been missed.", "The remaining notes are on the crystal's structure and ground state.", "The gap in r²SCAN is typically 20 to 30% too narrow, by our tests."], "caution": "Some of these results are doubtful; see the notes after them.", "structure": {"cell": {"a": 6.815, "c": 12.387}, "sites": [["Ba", "4a", 0.1768, 0.1768, 0], ["Pt", "8b", 0.0062, 0.25, 0.3749], ["S", "4a", 0.7444, 0.7444, 0], ["S", "8b", 0.165, 0.256, 0.7461]], "relaxed_in": "r²SCAN", "starting_structure": "a measured one from the Crystallography Open Database"}, "values": {"stable_charges": null, "transition_levels": null, "formation_energy_with_fermi_level_at_valence_band_top_eV": null, "formation_energy_with_fermi_level_in_mid_gap_eV": null}, "ground_state": {"method": "r²SCAN", "program": "our DFT code", "energy_above_hull_meV_per_atom": 0, "magnetic_order": "none"}, "notes_on_the_results": {"notes": ["The defect's levels aren't settled, since at a charge of +2 and 0 the whole cell rearranged. Started from the same rearrangement, the perfect supercell gains nothing that matters in PBEsol, so the rearrangement is the defect's own, and reaches too far for this cell.", "These further numbers aren't settled. States at a charge of +2 and 0 aren't counted, since the whole cell rearranged. If they are counted, then by r²SCAN's own states, at +2 and 0, (+2/0) lies 0.20 eV below the conduction-band bottom. A carrier in a wide orbital is counted from its band edge there, and moves with it from r²SCAN to HSE06. The energy of so spread an electron depends on the cell. At its one k-point, the perfect crystal's lowest empty level lies 0.15 eV above the conduction-band bottom. The formation energy in mid-gap is then 3.95 eV, under the conditions of growth that favour the defect most.", "Another form of this crystal is 4 meV per atom lower, so this one may be unstable to a distortion that this supercell can't hold."], "on_the_method": {"known_error": "This sort of defect wasn't checked systematically, but donors' levels deeper than 0.1 eV were 0.4 eV from measured ones on average, and anion vacancies' 0.6 eV; formation energies were 0.5 eV off for Schottky and Frenkel pairs, nearly all in halides, and a like calculation of neutral oxygen vacancies was 0.8 eV off."}}, "run_times": {"this_property": ["Our DFT code, r²SCAN single point (24 atoms, 16 k-points): 16 s on 4 vCPUs (AMD EPYC).", "Our DFT code, HSE06 single point with band energies (24 atoms, 32 k-points, bands at 3 k-points): 3.0 min on 32 vCPUs (AMD EPYC).", "Our DFT code, r²SCAN single point with band energies (24 atoms, 75 k-points, bands at 4 k-points): 16 s on 16 vCPUs (AMD EPYC).", "Our DFT code, r²SCAN DFPT Γ-point phonons, permittivity and Born charges with their ground state (24 atoms, 36 k-points, further k-points of its own for the field's response): 3.7 min on 16 vCPUs (AMD EPYC).", "pydefect, finite-size charge corrections, 3 runs: 3 s each on 4 vCPUs (AMD EPYC), summing to 9 s.", "Its runs, timed or not, include those on the perfect crystal, and any on an element, but not those behind its hull of competing phases."]}}